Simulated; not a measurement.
{"subject": "Segregation of In to the coincidence interface of Cu(111) with Si-terminated 3C-SiC(111)", "series": ["Guests at the coincidence interface of Cu(111) with Si-terminated 3C-SiC(111), in which the guest changes", "In at the interfaces of Cu (fcc), in which the other material or the faces that meet changes"], "method": "Plane-wave PAW r²SCAN, at a cutoff of 450 eV, with no spin–orbit coupling, zero-point energy or entropy. The periodic cell has 163 sites and one guest for every 0.72 nm² of the interface, 9.1 Å from its images. Its size is fixed, and its second interface, whose atoms are held, is 14.4 Å away across the Cu. The learned potential PET-MAD proposed forms at the interface from 25 starts. r²SCAN relaxed 7 of those forms, mostly the likeliest to be lowest. The perfect crystal, in a cell of 108 sites, was searched likewise. The starts had the guest both on sites and in holes, and an atom that it replaces goes to the perfect crystal. A guest beside a vacancy wasn't tried, and a large one may lie lower there. Nor was it tried on the sites of the SiC or inside that, where it may lie lower. Relaxations ran to 0.015 eV/Å, looser than the program's default, on 6 k-points with a Gaussian smearing of 0.25 eV. Each energy is a single point on 34 k-points, at a smearing of 0.15 eV, with a search for lower electronic states, extrapolated to no smearing. In those the program solves a few k-points and interpolates to the rest, which isn't its default, and the search's trials take a coarser mesh. The other cells' meshes are about as dense. The other methods are such single points on r²SCAN's lowest structures, scaled to their own volume of Cu: PBEsol (390 eV, lengths × 0.9964) and RPBE (390 eV, lengths × 1.0269). Neighbours are an element's atoms up to 1.25 times as far as its nearest. A segregation energy is a form's energy less that of the guest's lowest form in the perfect crystal, so a negative one means that the interface binds it. Whether the guest would dissolve or precipitate isn't tested.", "known_errors": "In our tests on 6 cases at interfaces, twice the area moved the lowest segregation energy by 0.04 eV on average (8% of the mean size, and at most 0.11 eV), and the change in the work of separation by 0.07 eV on average (8% of the mean size, and at most 0.18 eV). Harder searches on other potentials found a form over 0.05 eV lower, in the bulk or at the interface, in none of 20 random cases, and on the faces in 4 of 20. None of those tests had a compound wire or SiO2. ", "lab_check": "Too few measurements could be compared to pass or fail our segregation energies at interfaces. Against the only one, a loosely measured enthalpy at Al's interface with Al₂O₃, r²SCAN bound the guest too weakly, by 57% of the measured size.", "clean_interface": {"method": "r²SCAN", "surface_cells_of_wire_and_partner": [13, 9], "angle_between_their_shortest_lattice_vectors_deg": 13.9, "wire_strain_percent": 0, "partner_principal_strains_percent": [-1.4, -1.4], "wire_thickness_A": 14.4, "partner_thickness_A": 10.3, "wire_atoms_in_a_full_layer": 13, "wire_atoms_added_at_the_interface": 0, "wires_outer_layers": [{"atoms": 13, "spacing_from_the_partners_first_layer_A": 2.2}], "pairs_across_the_interface": {"Cu-C": {"shortest_A": 2.81}, "Cu-Si": {"shortest_A": 2.33, "within_2.92_A": {"pairs_per_nm2": 26.4, "mean_A": 2.55}}}, "work_of_separation_J_m2": 3.3, "work_of_parting_one_layer_within_the_wire_J_m2": 2.95, "found_by": "learned potentials' searches over translations and the number of the wire's atoms, with the lowest forms relaxed in r²SCAN. The orientation and termination were chosen, and the interface was kept sharp."}, "in_the_perfect_crystal": [{"form": "in place of Cu", "r²SCAN": {"site_without_the_guest": {"neighbours": "12 Cu at a mean 2.53 Å", "Voronoi_volume_A3": 11.4}, "guest_to_neighbours_A": {"Cu": [2.61, 2.62, 2.62, 2.62, 2.62, 2.62, 2.62, 2.62, 2.62, 2.62, 2.62, 2.62]}, "guest_Voronoi_volume_A3": 12.6, "largest_move_of_the_host_A": 0.09, "guest_Bader_charge_e": 0.42, "guest_Hirshfeld_moment_muB": 0.0}, "PBEsol": {"guest_Hirshfeld_moment_muB": 0.0}, "RPBE": {"guest_Hirshfeld_moment_muB": 0.0}}], "at_the_interface": [{"form": "in place of Cu, 3.2 Å from the plane", "such_places_per_nm2": 4.17, "r²SCAN": {"site_without_the_guest": {"neighbours": "12 Cu at a mean 2.54 Å", "Voronoi_volume_A3": 11.6}, "guest_to_neighbours_A": {"Cu": [2.59, 2.59, 2.6, 2.6, 2.6, 2.62, 2.64, 2.66, 2.66, 2.68, 2.68, 2.7]}, "guest_Voronoi_volume_A3": 12.9, "largest_move_of_the_host_A": 0.18, "guest_Bader_charge_e": 0.42, "guest_Hirshfeld_moment_muB": 0.0, "segregation_energy_eV": -0.06}, "PBEsol": {"guest_Hirshfeld_moment_muB": 0.0}, "RPBE": {"guest_Hirshfeld_moment_muB": 0.0}}, {"form": "in place of Cu, 3.2 Å from the plane", "such_places_per_nm2": 4.17, "r²SCAN": {"site_without_the_guest": {"neighbours": "12 Cu at a mean 2.54 Å", "Voronoi_volume_A3": 11.5}, "guest_to_neighbours_A": {"Cu": [2.58, 2.6, 2.6, 2.61, 2.61, 2.61, 2.63, 2.63, 2.65, 2.66, 2.66, 2.7]}, "guest_Voronoi_volume_A3": 12.8, "largest_move_of_the_host_A": 0.17, "guest_Bader_charge_e": 0.41, "guest_Hirshfeld_moment_muB": 0.0, "segregation_energy_eV": -0.02}}, {"form": "in place of Cu, 3.2 Å from the plane", "such_places_per_nm2": 1.39, "r²SCAN": {"site_without_the_guest": {"neighbours": "12 Cu at a mean 2.53 Å", "Voronoi_volume_A3": 11.5}, "guest_to_neighbours_A": {"Cu": [2.6, 2.6, 2.6, 2.6, 2.61, 2.61, 2.64, 2.64, 2.64, 2.65, 2.65, 2.65]}, "guest_Voronoi_volume_A3": 12.8, "largest_move_of_the_host_A": 0.13, "guest_Bader_charge_e": 0.4, "guest_Hirshfeld_moment_muB": 0.0, "segregation_energy_eV": -0.02}}, {"form": "in place of Cu, 1.2 Å from the plane", "such_places_per_nm2": 1.39, "r²SCAN": {"site_without_the_guest": {"neighbours": "1 Si at a mean 2.33 Å and 9 Cu at a mean 2.52 Å", "Voronoi_volume_A3": 11.9}, "guest_to_neighbours_A": {"Si": [2.52], "Cu": [2.59, 2.59, 2.59, 2.62, 2.62, 2.62, 2.64, 2.64, 2.64]}, "guest_Voronoi_volume_A3": 13.7, "largest_move_of_the_host_A": 0.2, "guest_Bader_charge_e": 0.22, "guest_Hirshfeld_moment_muB": 0.0, "segregation_energy_eV": 0.0}}, {"form": "in place of Cu, 3.2 Å from the plane (the tightest site)", "such_places_per_nm2": 4.17, "r²SCAN": {"site_without_the_guest": {"neighbours": "12 Cu at a mean 2.53 Å", "Voronoi_volume_A3": 11.4}, "guest_to_neighbours_A": {"Cu": [2.6, 2.6, 2.6, 2.6, 2.61, 2.62, 2.62, 2.62, 2.63, 2.63, 2.63, 2.66]}, "guest_Voronoi_volume_A3": 12.7, "largest_move_of_the_host_A": 0.19, "guest_Bader_charge_e": 0.4, "guest_Hirshfeld_moment_muB": 0.0, "segregation_energy_eV": 0.02}}, {"form": "in place of Cu, 1.1 Å from the plane (the roomiest site)", "such_places_per_nm2": 4.17, "r²SCAN": {"site_without_the_guest": {"neighbours": "9 Cu at a mean 2.54 Å, 3 Si at a mean 2.83 Å and 3 C at a mean 3.37 Å", "Voronoi_volume_A3": 12.4}, "guest_to_neighbours_A": {"Cu": [2.53, 2.59, 2.6, 2.61, 2.61, 2.61, 2.61, 2.65, 2.67], "Si": [2.8, 2.87, 3.17], "C": [3.24, 3.53, 3.59]}, "guest_Voronoi_volume_A3": 13.7, "largest_move_of_the_host_A": 0.19, "guest_Bader_charge_e": 0.42, "guest_Hirshfeld_moment_muB": 0.0, "segregation_energy_eV": 0.06}}], "lowest_form": {"segregation_energy_eV": {"r²SCAN": -0.06, "PBEsol": -0.05, "RPBE": -0.14}, "agreement": "In r²SCAN and RPBE the interface binds the guest. In PBEsol the value is within 0.05 eV of zero. They span 0.09 eV, or 64% of the largest."}, "cohesion": {"method": "The cell is parted between its two materials by 13 Å of vacuum, with a dipole correction, and relaxed. The change in the work of separation is the guest's energy on the faces less that in its lowest form at the interface (Rice and Wang's measure), so a positive one strengthens it and a negative one embrittles it. This is ideal brittle parting, with no plasticity, and it matters only as far as the guest gathers there. r²SCAN relaxed 4 of the potential's forms on the faces. The two materials stay joined at the cell's second interface.", "lab_check": "This sort missed its lab check, of the sign of a guest's effect on adhesion. With the guest in the lowest form that counted on either face, r²SCAN (in some cases r²SCAN+rVV10) had the right sign in 12 of 13 cases where it lowers a measured adhesion, and in 6 of 11 where it raises one (3 of 11 before we found values on oxides' faces unsound, and stopped counting them). With the guest kept on the wire's face those were 9 of 13 and 9 of 11. Most of the measurements are loose, and a bare face can be far more reactive than a real one.", "doubts": ["Some of these results are doubtful; see the notes after them."], "with_the_guest_on_the_face_of_the_wire": {"form": "in place of Cu, 0.7 Å beyond the outermost plane of the face of Cu", "r²SCAN": {"site_without_the_guest": {"neighbours": "9 Cu at a mean 2.52 Å"}, "guest_off_that_site_A": 0.68, "guest_to_neighbours_A": {"Cu": [2.65, 2.65, 2.65, 2.65, 2.66, 2.66, 3.07, 3.08, 3.08]}, "largest_move_of_the_host_A": 0.07, "guest_Bader_charge_e": 0.33, "guest_Hirshfeld_moment_muB": 0.0, "change_in_work_function_eV": -0.12, "segregation_energy_eV": -1.23}, "PBEsol": {"guest_Hirshfeld_moment_muB": 0.0}, "RPBE": {"guest_Hirshfeld_moment_muB": 0.0}, "change_in_work_of_separation_eV_per_guest": {"r²SCAN": -1.17, "PBEsol": -1.14, "RPBE": -0.87}, "at_this_coverage": {"r²SCAN": {"J_m2": -0.26, "percent_of_the_clean_work": -7.9}}, "agreement": "The methods agree on the sign. In r²SCAN, PBEsol and RPBE it lowers the work of this parting, which isn't the easiest. They span 0.30 eV, or 26% of the largest."}, "with_the_guest_on_the_face_of_the_other_material": {"form": "added, 2.0 Å beyond the outermost plane of the face of SiC", "r²SCAN": {"guest_to_neighbours_A": {"Si": [2.66, 2.66, 2.66], "C": [2.7]}, "largest_move_of_the_host_A": 0.07, "guest_Bader_charge_e": 0.29, "guest_Hirshfeld_moment_muB": 0.04, "change_in_work_function_eV": -0.54, "segregation_energy_eV": -1.63}, "PBEsol": {"guest_Hirshfeld_moment_muB": 0.06}, "RPBE": {"guest_Hirshfeld_moment_muB": 0.04}, "change_in_work_of_separation_eV_per_guest": {"r²SCAN": -1.56, "PBEsol": -1.85, "RPBE": -1.65}, "at_this_coverage": {"r²SCAN": {"J_m2": -0.35, "percent_of_the_clean_work": -10.5}}, "agreement": "The methods agree on the sign. In r²SCAN, PBEsol and RPBE it lowers the work of separation of the interface. They span 0.29 eV, or 16% of the largest."}, "notes_on_the_results": {"doubts": ["In r²SCAN, PBEsol and RPBE, on the faces, the cell without the guest is magnetic, and the guest can change its moments.", "The clean Cu parts more easily within itself, so this isn't where the joint would break, and its own atoms may also gain by staying on the other face."]}}, "structure": {"about": "The lowest form at the interface, relaxed in r²SCAN, in Å, from the guest outwards. The interface is normal to z.", "cell": [[8.849, 2.189, 0.0], [-6.32, 6.568, 0.0], [0.0, 0.0, 24.691]], "atoms": "In 0.00 0.00 0.00; Cu 2.59 0.02 -0.07; Cu -1.33 2.22 -0.09; Cu 1.32 -2.23 -0.08; Cu 1.27 2.27 -0.08; Cu -1.32 -2.24 -0.13; Cu -1.41 -0.75 2.08; Cu -2.63 -0.02 -0.09; Cu 1.27 0.77 -2.20; Cu -0.02 -1.47 -2.22; Cu -1.32 0.75 -2.21; Cu -0.03 1.50 2.23; Cu 1.27 -0.76 2.26; Cu -0.02 -2.84 1.96; Cu 2.48 1.45 2.10; Cu -2.58 1.42 2.05; Cu 2.51 -1.43 -2.16; Cu -0.03 2.92 -2.17; Cu -2.56 -1.45 -2.18; Cu -1.23 3.61 1.95; Cu 3.76 -0.81 1.98; Cu -2.58 -2.93 1.89; Cu 3.80 -2.19 -0.10; Cu 1.30 3.70 1.97; Cu -3.81 2.18 -0.06; Cu 2.54 -2.96 2.04; Cu 1.24 -3.63 -2.16; Cu 3.77 0.76 -2.17; Cu 2.50 2.95 -2.17; Cu -1.29 -3.65 -2.19; Cu -3.92 -0.77 1.95; Cu -2.57 2.94 -2.16; Cu -3.83 0.76 -2.16; Cu 1.24 -0.70 -4.24; Cu -0.04 1.48 -4.24; Cu -1.30 -0.70 -4.24; Si 1.21 0.79 4.27; Si -1.76 0.09 4.25; Si 0.34 -2.13 4.23; Cu 5.03 -0.01 -0.13; C -0.48 1.28 4.90; Cu -5.11 0.03 -0.09; Cu -0.03 -2.90 -4.24; Cu 2.50 1.49 -4.24; Cu -2.57 1.49 -4.24; C 1.62 -0.92 4.89; Si -0.89 2.99 4.23; C -1.33 -1.63 4.89; Si 3.30 -1.42 4.23; Cu 5.03 -1.45 -2.18; Cu -5.09 1.49 2.04; Cu 2.49 -2.89 -4.22; Cu 3.76 -0.70 -4.22; Si -2.59 -2.86 4.22; Cu -2.56 -2.90 -4.23; Cu 1.23 3.67 -4.23; Cu -1.30 3.67 -4.22; Cu -3.83 -0.70 -4.23; C 2.48 2.01 4.89; C -3.44 0.55 4.89; Si -3.85 2.25 4.20; C 0.79 -3.82 4.88; Cu -0.04 0.03 -6.28; Si -4.69 -0.68 4.22; Cu 6.30 -2.19 -0.13; C 4.57 -0.19 4.88; Cu -6.33 2.22 -0.10; Cu 2.49 0.03 -6.28; Cu 1.23 -2.15 -6.29; Cu -1.31 -2.15 -6.28; Cu 1.22 2.23 -6.28; Cu -5.09 1.49 -4.23; Cu -1.31 2.22 -6.29; Cu -2.58 0.03 -6.29; C 3.74 -3.11 4.88; Si -0.48 1.28 6.80; Si 1.63 -0.92 6.79; Si -1.33 -1.64 6.78; C -0.06 -0.43 7.41; Si 2.47 2.00 6.79; Si -3.43 0.55 6.78; Cu 3.76 -2.16 -6.28; Cu -3.84 2.23 -6.30; Si 0.79 -3.83 6.78; C 0.79 2.49 7.41; C -2.17 1.76 7.41; C 2.89 0.30 7.41; Cu 5.01 0.03 -6.28; C -3.01 -1.16 7.40; Cu -5.10 0.04 -6.29; C 2.05 -2.62 7.41; Si -6.78 1.52 4.22; C -0.90 -3.34 7.40; Si 4.57 -0.19 6.77; Si 3.74 -3.11 6.78; Cu 1.22 0.77 -8.32; Cu -0.03 -1.42 -8.33; Cu -1.33 0.75 -8.34; C 6.70 -2.37 4.88; Cu 2.51 -1.42 -8.34; Cu -0.06 2.95 -8.33; Cu -2.60 -1.42 -8.34; C -5.11 1.04 7.41; C 5.00 -1.89 7.40; Cu 6.28 -2.16 -6.28; Cu 3.73 0.79 -8.33; Cu -1.31 -3.59 -8.34; Cu 1.23 -3.59 -8.37; Cu 2.46 2.99 -8.34; Cu -6.36 2.23 -6.29; Cu -2.57 2.94 -8.36; Cu -3.87 0.78 -8.37; Si -0.06 -0.43 9.30; Si 0.79 2.49 9.30; Si -2.16 1.75 9.31; Si 2.89 0.30 9.30; Si 6.69 -2.37 6.77; Si -3.01 -1.16 9.29; Cu 5.02 -1.43 -8.34; Si 2.06 -2.62 9.31; Si -0.90 -3.35 9.29; C 1.21 0.78 9.91; C -1.74 0.05 9.92; C 0.37 -2.14 9.92; C -0.90 2.98 9.92; Cu -0.11 1.43 -10.35; Cu 1.30 -0.69 -10.35; Cu -1.27 -0.79 -10.38; C 3.32 -1.40 9.92; C -2.58 -2.87 9.91; Si -5.11 1.03 9.31; Si 5.00 -1.89 9.29; Cu 2.44 1.60 -10.35; Cu -0.01 -2.90 -10.43; Cu -2.61 1.44 -10.44; C -3.85 2.24 9.94; C -4.69 -0.67 9.92; Cu 3.81 -0.59 -10.38; Cu 1.09 3.72 -10.38; Cu 2.54 -2.85 -10.44; Cu -2.58 -2.87 -10.43; Cu -3.84 -0.63 -10.43; Cu -1.37 3.68 -10.43; Cu -5.16 1.56 -10.44; Si 1.21 0.78 11.82; Si -1.74 0.04 11.83; Si 0.37 -2.14 11.82; C -6.80 1.52 9.92; Si -0.90 2.96 11.82; Si 3.32 -1.40 11.83; C -0.48 1.26 -12.30; Si -2.58 -2.87 11.80; C -1.31 -1.67 -12.25; C 1.64 -0.92 -12.30; Si -3.85 2.24 11.84; C 2.47 2.00 -12.30; C -3.42 0.54 -12.24; Si -4.69 -0.67 11.82; C 0.78 -3.84 -12.24; C 4.59 -0.18 -12.25; C 3.74 -3.11 -12.24; Si -6.81 1.51 11.83; C 6.67 -2.38 -12.25"}, "run_times": ["relaxations with the learned potential PET-MAD, which propose the guest's sites, 3 runs (108 to 163 atoms): 69 to 208 s each on 16 vCPUs (AMD EPYC, Intel Xeon).", "r²SCAN relaxation, 13 runs (108 to 163 atoms): 95 to 531 s each on 8 vCPUs (AMD EPYC, Intel Xeon).", "r²SCAN single point, with a search for lower electronic states, in the DFT code, 8 runs (108 to 163 atoms): 354 to 2,247 s each on 16 vCPUs (AMD EPYC, Intel Xeon).", "PBEsol stresses of the perfect crystal, for its lattice, in the DFT code (1 atoms): 4 s on 16 vCPUs (AMD EPYC).", "PBEsol single point, with a search for lower electronic states, in the DFT code, 2 runs (108 atoms): 428 to 460 s each on 8 vCPUs (AMD EPYC).", "RPBE stresses of the perfect crystal, for its lattice, in the DFT code (1 atoms): 5 s on 16 vCPUs (AMD EPYC).", "RPBE single point, with a search for lower electronic states, in the DFT code, 2 runs (108 atoms): 426 to 636 s each on 8 vCPUs (AMD EPYC).", "r²SCAN single point, with a search for lower electronic states, in the DFT code, 2 runs (163 atoms): 42 to 86 s each on one H200.", "PBEsol single point, with a search for lower electronic states, in the DFT code (163 atoms): 451 s on 16 vCPUs (Intel Xeon).", "PBEsol single point, with a search for lower electronic states, in the DFT code, 2 runs (163 atoms): 23 to 76 s each on one H200.", "RPBE single point, with a search for lower electronic states, in the DFT code (163 atoms): 470 s on 16 vCPUs (Intel Xeon).", "RPBE single point, with a search for lower electronic states, in the DFT code, 2 runs (163 atoms): 25 to 63 s each on one H200.", "r²SCAN relaxation (163 atoms): 30 s on one H200.", "r²SCAN relaxation, 4 runs (163 to 164 atoms): 429 to 1,518 s each on 16 vCPUs (AMD EPYC, Intel Xeon).", "r²SCAN relaxation (163 atoms): 21 s on one H100.", "r²SCAN single point, with a search for lower electronic states, in the DFT code, 3 runs (163 to 164 atoms): 93 to 98 s each on one H100.", "PBEsol single point, with a search for lower electronic states, in the DFT code, 3 runs (163 to 164 atoms): 69 to 78 s each on one H100.", "RPBE single point, with a search for lower electronic states, in the DFT code, 3 runs (163 to 164 atoms): 63 to 71 s each on one H100."]}